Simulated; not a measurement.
{"formula": "MgCd3Te4", "space_group": "P-43m", "property": "Pockels effect", "method": {"name": "r²SCAN perturbation theory for χ⁽²⁾, the Raman tensors and the Born charges, and r²SCAN+rVV10 finite displacements for the vibrations at Γ, in a clamped cell at 0 K and at low optical frequency", "program": "The DFT code, with our own scripts for combining those by Veithen, Gonze and Ghosez's formula", "known_error": "In our tests on ten bulk crystals with gaps over 1.5 eV in r²SCAN, a main entry was typically 16% from the measured one and 0.6 to 1.3 times it, but three or four times off against films of AlN and GaN, and other entries were rougher."}, "notes": ["r is in Voigt's notation, with x, y and z along a, b and c. Symmetry gives the entries that aren't listed, and all change sign in the inverted crystal.", "Each largest value is over all polarisations of the light and directions of the field. The field's sense, which isn't given, is the one that makes r positive, and its parts' signs follow that.", "A field E changes the refractive index n by −n³rE/2.", "A direction in square brackets is a lattice vector's.", "The values leave out spin–orbit coupling.", "The remaining notes are on the crystal's structure and ground state.", "The gap in r²SCAN+rVV10 is typically 20 to 30% too narrow, by our tests.", "With spin–orbit coupling a gap in r²SCAN+rVV10 is usually too narrow, so it needn't be nearer the real one than the gap without."], "structure": {"cell": {"a": 6.496}, "sites": [["Mg", "1a", 0, 0, 0], ["Cd", "3c", 0, 0.5, 0.5], ["Te", "4e", 0.2472, 0.2472, 0.2472]], "relaxed_in": "r²SCAN+rVV10", "starting_structure": "an ordered model of a disordered alloy, made by putting other elements into a structure from the Materials Project or the Crystallography Open Database and relaxing it with the learned potential PET-OMat"}, "values": {"largest_r_pm_per_V": 5.28, "largest_n3r_pm_per_V": 91.4, "largest_n3r_over_the_permittivity_along_the_field_pm_per_V": 9.65, "of_the_largest_r": {"light_polarised": "along [111]", "field": "along [111]", "electrons_part_pm_per_V": 4.43, "ions_part_pm_per_V": 0.86, "clamped_permittivity_along_the_field": 9.48, "vibrations_that_give_most": [{"frequency_cm-1": 42, "part_pm_per_V": 0.44, "kinetic_energy": "56% on Te and 36% on Cd"}, {"frequency_cm-1": 136, "part_pm_per_V": 0.26, "kinetic_energy": "79% on Cd and 21% on Te"}, {"frequency_cm-1": 142, "part_pm_per_V": 0.15, "kinetic_energy": "54% on Te and 46% on Cd"}]}, "r_pm_per_V": {"r41": -4.58}, "electrons_parts_pm_per_V": {"r41": -3.83}, "ions_parts_pm_per_V": {"r41": -0.74}, "refractive_index": 2.587}, "ground_state": {"method": "r²SCAN+rVV10", "program": "dft", "energy_above_hull_meV_per_atom": 2, "magnetic_order": "none"}, "notes_on_the_results": {"notes": ["The electrons' response keeps r²SCAN's own gap, which is about 1.7 eV on its k-mesh, though a mesh can miss the band edges. The cell is clamped, as above its acoustic resonances, so the part that a piezoelectric strain adds is left out.", "The product n³r is largest for about the same light and field as r.", "The ratio of n³r to the clamped permittivity along the field is largest for about the same light and field as r."]}, "run_times": {"this_property": ["r²SCAN DFPT Raman tensors and χ⁽²⁾ with their ground state (8 atoms, 4×4×4 k-mesh, 7×7×7 k-mesh for the density and further k-points of its own for the field's response): 7.0 min on 16 vCPUs (Intel Xeon).", "r²SCAN+rVV10 finite-difference Γ-point phonons with their ground state (8 atoms, 54 k-points): 17 s on 16 vCPUs (AMD EPYC).", "r²SCAN DFPT permittivity and Born charges with their ground state (8 atoms, 54 k-points, 54-point k-mesh for the density and further k-points of its own for the field's response): 72 s on 4 vCPUs (AMD EPYC).", "Together these used 2.0 vCPU-hours."]}}